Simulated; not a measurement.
{"formula": "Tl2CdTiO4", "space_group": "Pmn2_1", "property": "Bader charges", "method": {"name": "r²SCAN+rVV10, with Bader's analysis of the density", "program": "our DFT code", "known_error": "In our tests on over 100 crystals, our DFT code's and VASP's mean charges of an element differed by 0.01 e in the median, and by about 0.3 e at most, in perchlorates, where our DFT code's match a calculation with all the electrons."}, "notes": ["A Bader charge is not an oxidation state: in a salt it's usually smaller, and in an alloy it also counts how the atoms share the space.", "Our own script averages the atoms' charges, and gives any maximum of the density on a bond between two like atoms of a non-metal or metalloid to those atoms.", "The values leave out spin–orbit coupling.", "The remaining notes are on the crystal's structure and ground state.", "The gap in r²SCAN+rVV10 is typically 20 to 30% too narrow, by our tests."], "structure": {"cell": {"a": 6.917, "b": 8.012, "c": 5.37}, "sites": [["Tl", "4b", 0.2497, 0.1617, 0], ["Cd", "2a", 0, 0.3744, 0.4804], ["Ti", "2a", 0, 0.6129, 0.9738], ["O", "2a", 0, 0.3916, 0.0669], ["O", "2a", 0, 0.6293, 0.634], ["O", "4b", 0.217, 0.716, 0.0847]], "relaxed_in": "r²SCAN+rVV10", "starting_structure": "a calculated one from the Alexandria database"}, "values": {"mean_charges_e": {"Tl": 0.69, "Cd": 1.26, "Ti": 2.2, "O": -1.21}, "mean_basin_volumes_Å3": {"Tl": 30.3, "Cd": 17.4, "Ti": 8.4, "O": 15.6}}, "ground_state": {"method": "r²SCAN+rVV10", "program": "our DFT code", "energy_above_hull_meV_per_atom": 65, "magnetic_order": "none"}, "run_times": {"this_property": ["Our DFT code, r²SCAN+rVV10 single point with Bader charges (16 atoms, 120 k-points): 89 s on 4 vCPUs (Intel Xeon)."]}}